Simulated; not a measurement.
{"property": "core-level binding energies and their shifts (XPS)", "molecule": "Ti(NEt2)4", "molecule_name": "tetrakis(diethylamido)titanium", "structure_from": "One conformer of a single free molecule, which r²SCAN+rVV10 in our DFT code relaxed from the learned potential OrbMol's. Some such vapours are largely dimers, and some of these compounds may never have been made.", "series": ["Core levels of compounds of Ti, as free molecules, changing the ligands", "Core levels of the compounds M(NEt2)4, as free molecules, changing the central atom M"], "definition": "A binding energy is the energy that takes one electron out of that atom's core shell, with the other electrons relaxed and the nuclei held, as in the main line of an X-ray photoelectron spectrum (XPS). It counts from the vacuum level. A shift is this line less the other, so that a positive one is a higher binding energy. Its initial-state part is the change in the depth of the shell's Kohn–Sham level without a hole, and its final-state part is the rest, which is negative where the hole is better screened. Satellites, multiplets and vibrations are left out.", "method": "Plane-wave PAW DFT in VASP 6.6.1, in r²SCAN, HSE06, RPBE and PBEsol, all on that one structure, with a cutoff of 450 eV, real-space projectors, Gaussian smearing of 0.05 eV and a cube 20 Å wide, with the Coulomb kernel cut off. The PAW files are Ti_sv, C, N_GW and H. Each energy is the difference of two self-consistent total energies, with and without the hole (ΔSCF). The hole is spherical and has no spin, and the rest of the core is frozen. The runs have no spin. The electron leaves the molecule. With a hole the bands' fillings are held, with few or no empty bands, so VASP's warnings of too few bands and of their order are expected. The energy is minimised until a step gains under 3 meV, or for at most 40 steps (twice, if those still gain over 30), in PBEsol from the ground state's orbitals, and then in each other functional from the last one's. That aims at the state which grows out of the ground state, though where the hole pulls an empty level down, electrons can drift into it. Charges are Bader's, from critic2, and count the hole's own. They're only a rough guide to a shift, since a hole makes its atom's basin swell, and the border between two atoms of one element moves easily.", "scale": "The calculation gives only differences, so each functional is made to match one measured line of each element, which no shift depends on: Ti 2p3/2 at 453.8 eV from the Fermi level in titanium (as given by the X-Ray Data Booklet), with HSE06 made to match r²SCAN on TiCl4 gas instead; C 1s at 290.84 eV in CH4 gas (as given by Wang and Chong, 2025); N 1s at 405.52 eV in NH3 gas (as given by Jana and Herbert, 2023). ", "known_errors": "Our lab check was on free molecules. r²SCAN missed 90 measured shifts between two gases or two atoms of one by 0.14 eV on average, or 7% of their mean size (HSE06 by 0.16 eV, RPBE by 0.21 eV and PBEsol by 0.17 eV), and by 0.8 at most, and had the right sign in 86 of the 86 of 0.2 eV or more. That met our own marks. A transition metal's own line in a compound is less sure: r²SCAN missed 6 measured shifts of Ti, Cr, Fe and Co between gases by 0.45 eV on average, or 18% (HSE06 by 0.30 eV). The scale of Ti is set in a metallic crystal, and carries over to other materials less well. On such scales r²SCAN's binding energies of gases were off from measurements by -0.1 to +0.1 eV for Sn, -1.2 to -0.3 eV for Ti, -1.1 to -0.3 eV for Cr, +0.3 to +0.4 eV for Fe and +0.2 to +0.9 eV for Co (at most 0.3%), and no other element was tested. A distance between such a line and another element's has that error too, and shifts between like compounds should be surer. On the molecules by which we chose the PAW files, r²SCAN's shifts differed on average from those of all-electron PySCF, whose whole core relaxes, by 0.09 eV for Ti (3%; 3 molecules; 0.10 eV in the final-state part alone), 0.05 eV for C (1%; 10 molecules; 0.03 eV in the final-state part alone) and 0.04 eV for N (1%; 8 molecules; 0.02 eV in the final-state part alone). A line also depends on its structure: bonds 0.02 Å shorter moved one molecule's Hf 4f by 0.22 eV.", "lines": [{"line": "Ti 2p3/2", "atom": "Ti1", "which_is": "Ti bonded to 4 N", "atoms_like_it_with_itself": 1, "bond_lengths_ang": {"N": [1.91, 1.91, 1.92, 1.92]}, "binding_energy_eV": {"r²SCAN": 460.38, "HSE06": 460.38, "RPBE": 460.17, "PBEsol": 460.13}, "shifts": [{"from": "free TiCl4's Ti bonded to 4 Cl", "eV": {"r²SCAN": -4.58, "HSE06": -4.58, "RPBE": -4.42, "PBEsol": -4.42}, "initial-state_part_in_r²SCAN_eV": -3.92, "final-state_part_in_r²SCAN_eV": -0.66}], "in_r²SCAN": {"bader_charge_without_and_with_the_hole_e": [2.03, 1.75]}}, {"line": "C 1s", "atom": "C2", "which_is": "C bonded to 3 H and C", "atoms_like_it_with_itself": 8, "bond_lengths_ang": {"H": [1.09, 1.09, 1.09], "C": [1.53]}, "binding_energy_eV": {"r²SCAN": 289.94, "HSE06": 289.96, "RPBE": 289.89, "PBEsol": 289.97}, "shifts": [{"from": "free CH4's C bonded to 4 H", "eV": {"r²SCAN": -0.9, "HSE06": -0.88, "RPBE": -0.95, "PBEsol": -0.87}, "initial-state_part_in_r²SCAN_eV": 0.1, "final-state_part_in_r²SCAN_eV": -1.0}], "in_r²SCAN": {"bader_charge_without_and_with_the_hole_e": [0.01, -1.1], "range_of_the_like_atoms'_initial-state_shifts_from_this_one_eV": [-0.04, 0.1]}}, {"line": "C 1s", "atom": "C3", "which_is": "C bonded to 2 H, N and C", "atoms_like_it_with_itself": 8, "bond_lengths_ang": {"H": [1.09, 1.1], "N": [1.45], "C": [1.53]}, "binding_energy_eV": {"r²SCAN": 290.64, "HSE06": 290.69, "RPBE": 290.55, "PBEsol": 290.65}, "shifts": [{"from": "free CH4's C bonded to 4 H", "eV": {"r²SCAN": -0.2, "HSE06": -0.15, "RPBE": -0.29, "PBEsol": -0.19}, "initial-state_part_in_r²SCAN_eV": 1.04, "final-state_part_in_r²SCAN_eV": -1.24}], "in_r²SCAN": {"bader_charge_without_and_with_the_hole_e": [0.42, -0.73], "range_of_the_like_atoms'_initial-state_shifts_from_this_one_eV": [-0.07, 0.2]}}, {"line": "N 1s", "atom": "N4", "which_is": "N bonded to 2 C and Ti", "atoms_like_it_with_itself": 4, "bond_lengths_ang": {"C": [1.45, 1.46], "Ti": [1.92]}, "binding_energy_eV": {"r²SCAN": 402.43, "HSE06": 402.5, "RPBE": 402.34, "PBEsol": 402.6}, "shifts": [{"from": "free NH3's N bonded to 3 H", "eV": {"r²SCAN": -3.09, "HSE06": -3.02, "RPBE": -3.18, "PBEsol": -2.92}, "initial-state_part_in_r²SCAN_eV": -0.47, "final-state_part_in_r²SCAN_eV": -2.62}], "in_r²SCAN": {"bader_charge_without_and_with_the_hole_e": [-1.26, -1.19], "range_of_the_like_atoms'_initial-state_shifts_from_this_one_eV": [-0.02, 0.08]}}], "agreement_of_the_functionals": {"shifts_whose_sign_they_agree_on": 4, "shifts_whose_sign_they_disagree_on": 0, "their_mean_span": "0.16 eV, or 7% of the shifts' mean size"}, "structure": {"about": "In Å. The atoms with lines are numbered.", "atoms": ["Ti1 0.00 0.00 0.00", "C2 -3.63 -0.63 1.63", "C3 1.70 0.48 2.51", "N4 0.74 0.55 -1.69", "C 3.13 0.91 -2.35", "C 1.80 1.52 -1.92", "C 0.33 -0.22 -2.85", "C -0.27 0.62 -3.98", "H 3.46 0.17 -1.61", "H 3.90 1.68 -2.43", "H 3.06 0.41 -3.32", "H 1.49 2.26 -2.68", "H 1.95 2.08 -1.00", "H -0.40 -0.97 -2.52", "H 1.18 -0.80 -3.26", "H -1.10 1.23 -3.60", "H 0.47 1.28 -4.42", "H -0.66 -0.03 -4.77", "C -0.01 2.98 2.60", "C 0.63 2.38 1.35", "N 0.87 0.94 1.42", "C 3.13 1.03 2.47", "H 0.65 2.91 3.46", "H -0.94 2.47 2.84", "H -0.24 4.04 2.43", "H 1.57 2.92 1.14", "H -0.02 2.57 0.49", "H 1.25 0.73 3.48", "H 1.73 -0.61 2.46", "H 3.15 2.11 2.61", "H 3.60 0.80 1.51", "H 3.73 0.59 3.27", "C 2.10 -3.07 -1.03", "C 1.75 -2.25 0.20", "N 0.34 -1.86 0.29", "C -0.56 -2.92 0.70", "C -0.61 -3.10 2.21", "H 1.51 -3.98 -1.09", "H 3.15 -3.35 -1.03", "H 1.90 -2.49 -1.94", "H 2.36 -1.34 0.21", "H 2.04 -2.80 1.11", "H -0.27 -3.87 0.23", "H -1.56 -2.69 0.32", "H 0.37 -3.34 2.62", "H -1.29 -3.92 2.48", "H -0.96 -2.19 2.69", "C -2.56 0.42 1.34", "N -1.90 0.27 0.05", "C -2.73 0.61 -1.09", "C -2.84 2.11 -1.34", "H -4.45 -0.59 0.90", "H -4.07 -0.47 2.61", "H -3.20 -1.63 1.60", "H -3.01 1.43 1.44", "H -1.80 0.36 2.12", "H -2.32 0.13 -1.99", "H -3.74 0.19 -0.97", "H -3.49 2.33 -2.20", "H -3.26 2.63 -0.47", "H -1.85 2.53 -1.54"]}, "run_times": ["the ground state of a molecule in VASP, in PBEsol and then RPBE and then r²SCAN and then HSE06 (61 atoms): 825 s on 16 vCPUs (AMD EPYC).", "a core hole of a molecule in VASP, in PBEsol and then RPBE and then r²SCAN and then HSE06, 4 runs (61 atoms): 494 to 819 s each on 16 vCPUs (AMD EPYC, Intel Xeon)."]}